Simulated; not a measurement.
{"formula": "Tl2NpPuS4", "space_group": "P2/m", "property": "magnetic ordering temperature, exchange couplings and magnons", "method": {"name": "r²SCAN+rVV10 fit to collinear orders' energies, with a classical Monte Carlo", "program": "The DFT code and UppASD 6.0.2", "known_error": "Our tests had too few crystals with such spins to give its error."}, "notes": ["These values belong to the calculated collinear order, which may well not be the real one, and another order would have others.", "The Curie–Weiss temperature is much rougher than an ordering temperature, and can have the wrong sign where couplings compete.", "The remaining notes are on the crystal's structure and ground state.", "A partly filled 5f shell has several states in r²SCAN, and a calculation can end in one that is up to 0.1 eV per atom above the lowest, with another gap and another ranking of the magnetic orders.", "The ground state's moments on neptunium and plutonium are the spins alone, without the orbital moments that spin–orbit coupling brings. The real moments on neptunium and plutonium, and their order, may be quite different, or they may vanish.", "r²SCAN puts the filled 5f levels of neptunium and plutonium too high and the empty ones too low, so the real gap may be much wider than r²SCAN's.", "The ground state's two gaps alone don't show whether spin–orbit coupling has inverted the bands.", "With spin–orbit coupling a gap in r²SCAN+rVV10 is usually too narrow, unless the bands are inverted, so it needn't be nearer the real one than the gap without.", "r²SCAN+rVV10 can choose the wrong magnetic order, or give one to a crystal that really has none."], "caution": "Some of these results are doubtful; see the notes after them.", "values": {"neel_temperature_K": null}, "structure": {"cell": {"a": 7.09, "b": 4.128, "c": 7.763, "beta": 107.96}, "sites": [["Tl", "1a", 0, 0, 0], ["Tl", "1e", 0.5, 0.5, 0], ["Np", "1f", 0, 0.5, 0.5], ["Pu", "1g", 0.5, 0, 0.5], ["S", "2m", 0.2349, 0, 0.7027], ["S", "2n", 0.2656, 0.5, 0.298]], "relaxed_in": "r²SCAN+rVV10", "starting_structure": "a calculated one from the Alexandria database"}, "ground_state": {"method": "r²SCAN+rVV10", "program": "dft", "energy_above_hull_meV_per_atom": 0, "magnetic_order": "antiferromagnetic", "kind_of_order_is_decided_in_this_method": false}, "notes_on_the_results": {"notes": ["The fit is too poor for any of the figures below to be given as a value. Such a misfit comes from couplings of more than two spins, from orbitals that are filled differently in different orders, or from longer couplings than could be fitted.", "The couplings are from the energies of collinear orders, with the relaxed crystal held. 25 runs were made, in cells of up to 32 atoms, of which 1 is left out, for moments that changed their sizes or directions. The k-meshes have 24 to 96 points.", "They are fitted to E = −Σ J e·e over pairs of unit vectors, so a positive J favours parallel spins. There are 7 couplings, out to 7.8 Å, which take in those of longer bonds. Of the couplings, 3 are too small to tell from none, and taken as none. The fit has no separate term for 2 bonds within that reach, the shortest at 7.76 Å, so their couplings are either missing or taken in by others. The model lacks a coupling between spins two steps apart along a row of neighbours, at 8.3 Å. The fit misses the energies by 9.2 meV per spin, where those energies span 66 meV per spin. The spins are Np 4.0 and Pu 5.0 μB, by the orders' net moments. Spin–orbit coupling is left out, and the functional describes the f moments of Np and Pu badly, so what follows may be far from the truth.", "The chief couplings in meV, each with the first atom's number of such neighbours: Np–Pu +5.3 (4 at 4.10 Å); Np–Np +12.8 (2 at 4.13 Å), +21.9 (2 at 7.09 Å); Pu–Pu −20.2 (2 at 7.09 Å).", "All of one atom's couplings add up to: Np +90.5, Pu −19.2 meV.", "Cooled in UppASD, the model ends in a spiral or canted state, 11 meV per spin below this order. That gain is 38.1% of the cooled state's energy. In that state the Np–Pu pairs at 4.10 Å that are parallel in this order have a mean cosine of +0.26, and the Pu–Pu pairs at 7.09 Å that are parallel in this order have a mean cosine of −0.86. The gain is under twice what the fit misses its own energies by, so it doesn't show which state is really lower.", "In a classical Monte Carlo (UppASD) the cooled state orders at 120 K, against 283 K in mean field. That state isn't the collinear order that was calculated. In one direction its order has next to no stiffness, since its layers or chains are hardly coupled or since couplings cancel, and a lone layer or chain of such spins never quite orders. So the Monte Carlo's figure is only an estimate: the temperature at which the order spreads across the finite sample that was simulated, or across one of its layers. Whether and where the real crystal orders would depend on its anisotropy and on quantum fluctuations, which are left out. The Curie–Weiss temperature is +89 K for these classical spins.", "With the same couplings, quantum spins that all had one S would have mean-field and Curie–Weiss temperatures (S + 1)/S times as large as these classical ones. But the model's moments differ in size, and if the real spins do too, no such factor holds.", "The remaining notes are on the crystal's structure and ground state.", "The magnetic order is undecided, since the lowest states are too close to rank with confidence."]}, "run_times": {"this_property": ["r²SCAN+rVV10 single point, 23 runs (spin-polarised): from 2.1 min (16 atoms, 48 k-points) to 46 min (32 atoms, 24 k-points) on 16 vCPUs, summing to 3.6 h.", "r²SCAN+rVV10 single point, 2 runs (8 atoms, 96 k-points, spin-polarised): 2.9 to 3.2 min each on 4 vCPUs (AMD EPYC).", "r²SCAN+rVV10 single point, with its SCF unconverged (32 atoms, 24 k-points, spin-polarised): 7.4 min on 16 vCPUs (AMD EPYC).", "UppASD, classical Heisenberg Monte Carlo temperature scan with the model's ground state (4 spins and 14 couplings per cell, supercells of some thousands of spins): 52 s on 16 vCPUs (AMD EPYC).", "Together these used 60 vCPU-hours."]}}